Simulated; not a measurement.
{"formula": "LuBi3O4Cl4", "space_group": "Amm2", "property": "electric field gradients and quadrupole couplings", "method": {"name": "r²SCAN+rVV10", "program": "dft", "known_error": "In our tests on 74 crystals, 83 quadrupole couplings of various elements lay typically 10% from the measured ones, and within 25% four times in five, though small ones can be far off."}, "notes": ["The gradients are for atoms at rest. Vzz is the tensor's principal value of largest size. A coupling is the size of eQVzz/h, for the isotope's tabulated quadrupole moment Q (Stone, IAEA, INDC(NDS)-0833, 2021, and for Bi arXiv:2503.19488). A site's number counts its element's sites in the structure's order. The gradients are calculated with harder PAW data than usual, which can change the gradients at elements other than Bi by about a tenth.", "Spin–orbit coupling is left out, which can move the gradients at and beside Lu and Bi. In our tests it moved some heavy elements' by next to nothing, and Bi's in Bi₂Se₃ by over half.", "The remaining notes are on the crystal's structure and ground state.", "Without spin–orbit coupling, a wide gap in r²SCAN+rVV10 of an oxide of Bi is typically within about 10% of the measured edge of absorption.", "With spin–orbit coupling a gap in r²SCAN+rVV10 is usually too narrow, so it needn't be nearer the real one than the gap without."], "caution": "Some of these results are doubtful; see the notes after them.", "values": {"sites": {"Lu": {"Vzz_1e21_V_per_m2": 16.2, "asymmetry": 0.07, "isotope": "175Lu", "quadrupole_coupling_size_MHz": 1365, "highest_NQR_line_MHz": 292}, "Bi1": {"Vzz_1e21_V_per_m2": -24.0, "asymmetry": 0.19, "Vzz_axis": "along c", "isotope": "209Bi", "quadrupole_coupling_size_MHz": 245, "highest_NQR_line_MHz": 40.8}, "Bi2": {"Vzz_1e21_V_per_m2": -19.7, "asymmetry": 0.17, "Vzz_axis": "at 38° to its shortest bond (to O)", "isotope": "209Bi", "quadrupole_coupling_size_MHz": 201, "highest_NQR_line_MHz": 33.4}, "O1": {"Vzz_1e21_V_per_m2": -3.46, "asymmetry": 0.81, "isotope": "17O", "quadrupole_coupling_size_MHz": 2.14, "highest_NQR_line_MHz": 0.585}, "O2": {"Vzz_1e21_V_per_m2": -1.16, "asymmetry": 0.83, "isotope": "17O", "quadrupole_coupling_size_MHz": 0.716, "highest_NQR_line_MHz": 0.195}, "O3": {"Vzz_1e21_V_per_m2": -3.18, "asymmetry": 0.34, "isotope": "17O", "quadrupole_coupling_size_MHz": 1.97, "highest_NQR_line_MHz": 0.579}, "Cl1": {"Vzz_1e21_V_per_m2": -1.83, "asymmetry": 0.16, "isotope": "35Cl", "quadrupole_coupling_size_MHz": 3.61, "highest_NQR_line_MHz": 1.81}, "Cl2": {"Vzz_1e21_V_per_m2": -2.7, "asymmetry": 0.45, "isotope": "35Cl", "quadrupole_coupling_size_MHz": 5.34, "highest_NQR_line_MHz": 2.76}, "Cl3": {"Vzz_1e21_V_per_m2": -4.49, "asymmetry": 0.26, "isotope": "35Cl", "quadrupole_coupling_size_MHz": 8.88, "highest_NQR_line_MHz": 4.49}}}, "structure": {"cell": {"a": 3.809, "b": 7.727, "c": 14.831}, "sites": [["Lu", "2a", 0, 0, 0], ["Bi", "2a", 0, 0, 0.4967], ["Bi", "4e", 0.5, 0.2467, 0.164], ["O", "2b", 0.5, 0, 0.0814], ["O", "2b", 0.5, 0, 0.5781], ["O", "4d", 0, 0.25, 0.0778], ["Cl", "2a", 0, 0, 0.2611], ["Cl", "2a", 0, 0, 0.7539], ["Cl", "4e", 0.5, 0.2184, 0.9097]], "relaxed_in": "r²SCAN+rVV10", "starting_structure": "a calculated one, made by putting other elements into a structure from the Materials Project or the Crystallography Open Database and relaxing it with the learned potential PET-OMat"}, "ground_state": {"method": "r²SCAN+rVV10", "program": "dft", "energy_above_hull_meV_per_atom": 7, "magnetic_order": "none"}, "notes_on_the_results": {"notes": ["By Löwdin's projections, Bi1's p orbital along the axis of Vzz holds 0.63 electrons, and the two across it 0.53 each on average; Bi2's p orbital along the axis of Vzz holds 0.59 electrons, and the two across it 0.54 each on average. These counts move charge from anions to cations, so they compare only between sites with like neighbours, and to about 0.03 electron. In our tests an imbalance of under 0.2 electron followed the gradient poorly.", "Where the asymmetry is near 1, Vzz's sign and axis say little."]}, "run_times": {"this_property": ["r²SCAN+rVV10 single point with electric field gradients (12 atoms, 192 k-points, 800 eV cutoff): 45 s on 4 vCPUs (AMD EPYC).", "r²SCAN+rVV10 single point (12 atoms, 192 k-points): 21 s on 4 vCPUs (AMD EPYC).", "Together these used 4.4 vCPU-minutes."]}}